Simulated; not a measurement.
{"formula": "C7H4BrNO3", "space_group": "P2_1/c", "property": "electric field gradients and quadrupole couplings", "method": {"name": "r²SCAN+rVV10", "program": "dft", "known_error": "In our tests on 74 crystals, 83 quadrupole couplings of various elements lay typically 10% from the measured ones, and within 25% four times in five, though small ones can be far off."}, "notes": ["The gradients are for atoms at rest. Vzz is the tensor's principal value of largest size. A coupling is the size of eQVzz/h, for the isotope's tabulated quadrupole moment Q (Stone, IAEA, INDC(NDS)-0833, 2021). A site's number counts its element's sites in the structure's order.", "Our tests had no ²H, and no ¹⁴N in a molecule. Where water or a CH₃, NH₃ or NH₄ group turns, a measured coupling is an average, and can be far smaller.", "The remaining notes are on the crystal's structure and ground state.", "In a crystal of molecules, the gap in r²SCAN+rVV10 was typically 35 to 45% narrower than by G₀W₀ in our tests."], "caution": "Some of these results are doubtful; see the notes after them.", "values": {"sites": {"C1": {"Vzz_1e21_V_per_m2": 4.11, "asymmetry": 0.23}, "C2": {"Vzz_1e21_V_per_m2": 3.17, "asymmetry": 0.11}, "C3": {"Vzz_1e21_V_per_m2": 5.21, "asymmetry": 0.27}, "C4": {"Vzz_1e21_V_per_m2": 2.02, "asymmetry": 0.31}, "C5": {"Vzz_1e21_V_per_m2": 3.74, "asymmetry": 0.36}, "C6": {"Vzz_1e21_V_per_m2": -2.91, "asymmetry": 0.2}, "C7": {"Vzz_1e21_V_per_m2": 2.55, "asymmetry": 0.92}, "H1": {"Vzz_1e21_V_per_m2": 2.78, "asymmetry": 0.02, "isotope": "2H", "quadrupole_coupling_size_MHz": 0.192, "highest_NQR_line_MHz": 0.145}, "H2": {"Vzz_1e21_V_per_m2": 2.87, "asymmetry": 0.05, "isotope": "2H", "quadrupole_coupling_size_MHz": 0.198, "highest_NQR_line_MHz": 0.151}, "H3": {"Vzz_1e21_V_per_m2": 2.47, "asymmetry": 0.05, "isotope": "2H", "quadrupole_coupling_size_MHz": 0.171, "highest_NQR_line_MHz": 0.13}, "H4": {"Vzz_1e21_V_per_m2": 2.81, "asymmetry": 0.05, "isotope": "2H", "quadrupole_coupling_size_MHz": 0.194, "highest_NQR_line_MHz": 0.148}, "O1": {"Vzz_1e21_V_per_m2": -18.1, "asymmetry": 0.35, "isotope": "17O", "quadrupole_coupling_size_MHz": 11.2, "highest_NQR_line_MHz": 3.29}, "O2": {"Vzz_1e21_V_per_m2": -22.4, "asymmetry": 0.61, "isotope": "17O", "quadrupole_coupling_size_MHz": 13.9, "highest_NQR_line_MHz": 3.91}, "O3": {"Vzz_1e21_V_per_m2": -22.0, "asymmetry": 0.66, "isotope": "17O", "quadrupole_coupling_size_MHz": 13.6, "highest_NQR_line_MHz": 3.8}, "N": {"Vzz_1e21_V_per_m2": -2.18, "asymmetry": 0.3, "isotope": "14N", "quadrupole_coupling_size_MHz": 1.08, "highest_NQR_line_MHz": 0.888}, "Br": {"Vzz_1e21_V_per_m2": 81.9, "asymmetry": 0.19, "Vzz_axis": "towards a neighbouring C", "isotope": "79Br", "quadrupole_coupling_size_MHz": 611, "highest_NQR_line_MHz": 307}}}, "structure": {"cell": {"a": 7.877, "b": 6.18, "c": 14.827, "beta": 91.62}, "sites": [["C", "4e", 0.1179, 0.2549, 0.4231], ["C", "4e", 0.1369, 0.2256, 0.3314], ["C", "4e", 0.1519, 0.1437, 0.5827], ["C", "4e", 0.1848, 0.1069, 0.4861], ["C", "4e", 0.2271, 0.0483, 0.3013], ["C", "4e", 0.2776, 0.571, 0.9562], ["C", "4e", 0.2994, 0.5946, 0.8636], ["H", "4e", 0.0482, 0.1071, 0.9476], ["H", "4e", 0.0817, 0.1611, 0.7832], ["H", "4e", 0.2101, 0.0276, 0.6305], ["H", "4e", 0.2448, 0.0209, 0.2301], ["O", "4e", 0.0655, 0.2073, 0.1089], ["O", "4e", 0.3469, 0.6425, 0.2572], ["O", "4e", 0.4665, 0.1817, 0.134], ["N", "4e", 0.3998, 0.7295, 0.3266], ["Br", "4e", 0.3523, 0.7145, 0.5388]], "relaxed_in": "r²SCAN+rVV10", "starting_structure": "a measured one from the Crystallography Open Database"}, "ground_state": {"method": "r²SCAN+rVV10", "program": "dft", "energy_above_hull_meV_per_atom": 519, "magnetic_order": "none"}, "notes_on_the_results": {"notes": ["By Löwdin's projections, Br's p orbital along the axis of Vzz holds 1.15 electrons, and the two across it 1.92 each on average. These counts move charge from anions to cations, so they compare only between sites with like neighbours, and to about 0.03 electron. In our tests such counts followed large changes of a gradient, but not always those of about 10%.", "Where the asymmetry is near 1, Vzz's sign and axis say little.", "The remaining notes are on the crystal's structure and ground state.", "Its volume ends 7% smaller than in the measured structure from which it began. The calculation leaves out thermal and zero-point expansion."]}, "run_times": {"this_property": ["r²SCAN+rVV10 single point with electric field gradients (64 atoms, 60 k-points): 28 s on 16 vCPUs (Intel Xeon).", "r²SCAN+rVV10 single point (64 atoms, 60 k-points): 77 s on 16 vCPUs (Intel Xeon).", "Together these used 28 vCPU-minutes."]}}